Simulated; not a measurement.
{"formula": "C3H4N6O2", "space_group": "P2_1/c", "property": "effective masses", "method": {"name": "r²SCAN+rVV10 without spin–orbit coupling or phonons, as the bare bands' conductivity masses, averaged over each edge's carriers at 300 K", "program": "The DFT code and BoltzTraP2 26.3.1"}, "notes": ["A carrier's mass is the harmonic mean over directions.", "The distance to the next band is the least at one k-point, among the states within 0.1 eV of the edge.", "A density-of-states mass gives the effective density of states at 300 K, and can lie under the conductivity mass where a band isn't parabolic.", "Values are capped at 50 mₑ. A heavier mass is only rough, and the interpolation's noise can make it far too light.", "Coordinates of k are in the reciprocal axes of the conventional cell.", "The remaining notes are on the crystal's structure and ground state.", "In a crystal of molecules, the gap in r²SCAN+rVV10 was typically 35 to 45% narrower than by G₀W₀ in our tests."], "values": {"electron_mass_mₑ": "over 50", "electron_masses_by_direction_mₑ": {"at 16° from the normal to the ab plane": 47, "at 16° from a": "over 50", "along b": "over 50"}, "electron_density_of_states_mass_mₑ": 32, "effective_density_of_conduction_states_at_300_K_per_cm3": 4.5e+21, "conduction_bottom_at": "Γ", "distance_to_the_next_conduction_band_eV": 0.0, "hole_mass_mₑ": 5.7, "hole_masses_by_direction_mₑ": {"along a": 3.1, "along b": 5.4, "normal to the ab plane": 44}, "hole_density_of_states_mass_mₑ": 7.9, "effective_density_of_valence_states_at_300_K_per_cm3": 5.6e+20, "valence_top_at": "near k = (0, 0.39, 0)", "distance_to_the_next_valence_band_eV": 0.0}, "structure": {"cell": {"a": 6.085, "b": 8.734, "c": 10.895, "beta": 98.51}, "sites": [["C", "4e", 0.0111, 0.1671, 0.4254], ["C", "4e", 0.3103, 0.6826, 0.5754], ["C", "4e", 0.3586, 0.687, 0.1728], ["H", "4e", 0.3182, 0.5697, 0.6177], ["H", "4e", 0.4193, 0.6881, 0.5048], ["H", "4e", 0.4193, 0.7299, 0.2652], ["H", "4e", 0.4757, 0.6036, 0.1453], ["O", "4e", 0.076, 0.575, 0.7857], ["O", "4e", 0.2606, 0.0514, 0.8169], ["N", "4e", 0.0818, 0.717, 0.5217], ["N", "4e", 0.0662, 0.1611, 0.0695], ["N", "4e", 0.1061, 0.013, 0.7376], ["N", "4e", 0.1393, 0.6126, 0.1705], ["N", "4e", 0.2154, 0.1441, 0.4809], ["N", "4e", 0.2428, 0.2555, 0.5704]], "relaxed_in": "r²SCAN+rVV10", "starting_structure": "a measured one from the Crystallography Open Database"}, "ground_state": {"method": "r²SCAN+rVV10", "program": "dft", "energy_above_hull_meV_per_atom": 554, "magnetic_order": "none"}, "notes_on_the_results": {"notes": ["The conduction band comes within 0.02 eV of its bottom at a point near k = (0, 0.39, 0) too.", "Electrons, whose edge lies at Γ: 47.2 mₑ at 16° from the normal to the ab plane, 150 at 16° from a and 220 along b, with a harmonic mean of 92. Their band comes within 0.02 eV of that edge at a point near k = (0, 0.39, 0), where the gap counts as direct. Their density-of-states mass, with all bands and valleys, is 31.8 mₑ. At the edge's own wavevector, the next band lies 0.02 eV higher. Among the states within 0.1 eV of the edge, that vertical distance falls to zero.", "The remaining notes are on the crystal's structure and ground state.", "Its volume ends 7% smaller and its cell's c ends 6% shorter than in the measured structure from which it began. The calculation leaves out thermal and zero-point expansion."], "on_the_method": {"known_error": "We have no test on crystals of molecules or on bands as narrow as its electrons' and holes', whose masses depend strongly on the functional, and whose real carriers often hop as small polarons."}}, "run_times": {"this_property": ["r²SCAN+rVV10 single point with band energies, 6 runs (60 atoms, 24 k-points): from 20 s (bands at 2 k-points) to 75 s (bands at 320 k-points) on 16 vCPUs (Intel Xeon), summing to 4.3 min.", "BoltzTraP2, band interpolation and Boltzmann transport (60 atoms, 8 bands, 220 irreducible k-points): 5 s on 4 vCPUs (AMD EPYC).", "Together these used 69 vCPU-minutes."]}}